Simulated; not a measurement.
{"formula": "FeGeF4", "space_group": "C2/c", "property": "magnetic ground state among collinear orders", "method": {"name": "r²SCAN+U+rVV10 (U = 2.5 eV on Fe)", "program": "dft", "known_error": "On oxides and halides with a U in our tests, it told rightly whether a magnet has a net moment or is an antiferromagnet in 158 of 184, missed measured ordered moments by 0.3 μB on average, and gave an order to 10 of 11 that really have none. Its competing phases and elements may have used one too. Put on one zero, their energies agreed within 0.13 meV per atom in nine of ten, but about one magnetic run in fifty ended in another state."}, "notes": ["The moments are spins alone, and a site's is that within a sphere whose radius is about 0.4 of its atom's shortest bond.", "A label such as F1 counts that element's sites, in the structure's order.", "In our tests on five chlorides and bromides, the gap in r²SCAN with a U was up to 1.5 eV too narrow. We have tested no fluoride, whose gap may be several eV too narrow."], "caution": "Some of these results are doubtful; see the notes after them.", "structure": {"cell": {"a": 6.869, "b": 13.56, "c": 4.599, "beta": 129.04}, "sites": [["Fe", "4e", 0, 0.1854, 0.25], ["Ge", "4e", 0, 0.5884, 0.25], ["F", "8f", 0.1425, 0.3087, 0.6404], ["F", "8f", 0.1839, 0.1095, 0.7094]], "relaxed_in": "r²SCAN+U+rVV10 (U = 2.5 eV on Fe)", "starting_structure": "a calculated one from the Alexandria database"}, "values": {"magnetic_order": "antiferromagnetic", "kind_of_order_is_decided_in_this_method": true, "net_moment_μB_per_formula_unit": 0.0, "site_moments_μB": {"Fe": [3.38, -3.38], "F1": [0.03, -0.03], "F2": [0.04, -0.04]}, "list_of_orders": [{"order": "the ground state's order (spins opposed in none of the Fe–Fe pairs at 3.19 Å, all at 4.60 Å, all at 5.49 Å and half at 5.53 Å)", "energy_meV_per_magnetic_atom": -1.0}, {"order": "spins opposed in none of the Fe–Fe pairs at 3.19 Å, none at 4.60 Å, none at 5.49 Å and all at 5.53 Å", "energy_meV_per_magnetic_atom": -0.2}, {"order": "parallel spins", "energy_meV_per_magnetic_atom": 0}, {"order": "spins opposed in half of the Fe–Fe pairs at 3.19 Å, none at 4.60 Å, half at 5.49 Å and all at 5.53 Å", "energy_meV_per_magnetic_atom": 1.7}, {"order": "spins opposed in all of the Fe–Fe pairs at 3.19 Å, all at 4.60 Å, none at 5.49 Å and half at 5.53 Å", "energy_meV_per_magnetic_atom": 4.4}]}, "ground_state": {"method": "r²SCAN+U+rVV10", "program": "dft", "energy_above_hull_meV_per_atom": 131}, "notes_on_the_results": {"notes": ["By their coarse meshes of k-points, the list's energies can be several meV off.", "Spins are parallel out to 3.19 Å, and opposed in all of the Fe–Fe pairs at 4.60 Å and in none at 5.34 Å. The spins form alternating (1 1 −1) layers, 4.4 Å apart.", "This is the lowest state found from 11 collinear starts. The list's distances and energies, per Fe, are from rougher runs with fewer k-points, on the structure relaxed from parallel spins. With the full k-points, and relaxed only where that promised a gain, this state lies 1.0 meV per Fe below parallel spins. Relaxing this order promised next to no gain, so its structure is the one to which the parallel start relaxed. The list leaves out further states, from +1.7 up.", "The electrons with a U may settle in several states, and this is the lowest that a search found in this cell."]}}